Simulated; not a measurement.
{"title": "On SnF₄(001), one Sn atom takes 2 NMe₃", "sort": "ligand addition", "process": "A model of a step in thermal atomic layer etching. Materials and reagents are varied systematically, so this pair needn't be a known or workable etch.", "surface": "SnF₄(001). The reacting atom is one of the top Sn atoms, chosen for its low coordination. It starts with 6 F as neighbours, of which 2 F are terminal.", "notation": "Each energy is that of its equation's right side less the left, so it's negative where energy is released. What isn't in square brackets is a gas. NMe₃ is trimethylamine.", "series": [{"series": "On fluorides and fluorinated surfaces, a metal atom takes 2 NMe₃", "what_changes": "the surface", "here": "SnF₄(001)"}, {"series": "On SnF₄(001), one Sn atom takes 2 of a neutral base", "what_changes": "the ligand", "here": "NMe₃"}, {"series": "On SnF₄(001), one Sn atom takes one NMe₃ after another", "what_changes": "their number", "here": 2}], "method": {"slab": "The slab was cut from the crystal, at r²SCAN+rVV10's lattice, as a stoichiometric and nonpolar one whose ending the learned potential PET-MAD chose. Both its sides were relaxed in r²SCAN+rVV10 before its lowest atoms were held. For this record DFT relaxed all but the 40 held atoms of the slab's 150 (Sn₃₀F₁₂₀), in a periodic cell of 12.84 by 12.84 Å at 90° (1.65 nm²) that is 30 Å high.", "dft": "Plane-wave PAW DFT in our DFT code, with a cutoff of 570 eV (around which the plane waves fade out), the Γ point alone, Gaussian smearing of 0.02 eV and a dipole correction. Each gas is one molecule in a box, at the same cutoff. Structures were converged on r²SCAN+rVV10's own forces, to 0.03 eV/Å unless a doubt says otherwise, by our optimiser, in which a learned potential only chooses the next point. Each energy is then a single point with a search for lower electronic states, magnetic ones included. The values in HSE06-D3(BJ), rev-vdW-DF2, RPBE and ωB97M-V are such single points on r²SCAN+rVV10's structures, and not those methods' own minima or saddles. RPBE has no dispersion term, so can put a state that dispersion binds, as it does a large adsorbed molecule, far too high.", "search": "Each changed surface was searched with the potential PET-MAD-S 1.6, learned from r²SCAN without spin, with D3(BJ) added, in 144 to 480 relaxations from random starts, short hot dynamics, ligands placed anew and hops of anions. Only forms in which every ligand is whole and bonded to the reacting atom, and no other metal atom has moved by over 1.6 Å, were counted. Those counts include a deeper search, from new starts and with more moves of anions, for the surface with 2 NMe₃ on its Sn atom and the surface without its Sn atom and 4 F. The vacancy was also searched without the limit on moves, which gained 0.1 eV at most. More starts were then made from these states' forms and their relatives' (with other ligands, or more or fewer, on this slab or a like one), and most were first relaxed and ranked with a second learned potential. Such a start led DFT to the given form of [the surface with 2 NMe₃ on its Sn atom]. This record's counts and times leave out that ranking, and the starts that weren't kept. Molecules' shapes and spins were searched with the learned potential OrbMol-v2. DFT relaxed the lowest one or few of each, and its own lowest is given. A lower form may exist.", "crystal": "The bulk crystal is SnF₄ in the space group I4/mmm, relaxed in r²SCAN+rVV10, with a 6×6×7 mesh of k-points."}, "known_errors": ["This sort of step hasn't been checked against measurements on surfaces.", "A search with twice the effort and another seed led DFT to a form of one of the changed surfaces over 0.1 eV lower in 11 of 46 repeated cases (by up to 1.33 eV). Those repeats were made without any deeper search. On halides, slabs with 1.5 to 2.1 times the atoms changed 12 cases' energies by 0.076 eV on average (2.1% of their mean size), and by at most 0.22. VASP, on the same structures and where it found the same total moments, changed 26 cases' energies by 0.035 eV on average (1.3% of their mean size), and by at most 0.18. A finer k-mesh changed 24 cases' energies by 0.007 eV on average (0.2% of their mean size), and by at most 0.08.", "With two or more ligands on the atom, one search alone can miss a far lower form. ", "Molecules and crystals passed our check of the changes between like cases, against measured or tabulated enthalpies, which include the vibrations that these energies lack. r²SCAN+rVV10's mean errors, with their shares of the enthalpies' mean size, were 0.17 eV (5%) for 19 sublimations of halides, 0.10 eV (9%) for 13 gaseous dimers and adducts, 0.31 eV (33%) for 9 gas reactions that each exchange two to four F for Cl (half of it from InF₃ alone) and 0.33 eV (35%) for 4 reactions that form gaseous acetylacetonates. In the first two groups its values mostly lie above the enthalpies. On r²SCAN+rVV10's structures the four shares were 4, 8, 50 and 52% in HSE06-D3(BJ); 11, 10, 39 and 46% in rev-vdW-DF2; 43, 42, 41 and 53% in RPBE; 4, 5, 35 and 24% in ωB97M-V.", "Energies are electronic ones, extrapolated to no smearing, with no zero-point, thermal or entropy terms and no spin–orbit coupling. They hold for this slab and coverage, and the slab's size wasn't varied for this case.", "These are differences between minima. No barrier was calculated, nor any decomposition of the ligands, and each gas is the one written molecule, though some would condense or form larger ones."], "values": [{"quantity": "energy to take up the last ligand", "definition": "[the surface with 1 NMe₃ on its Sn atom] + NMe₃ → [the surface with 2 NMe₃ on its Sn atom]", "eV": {"r²SCAN+rVV10": 0.44, "HSE06-D3(BJ)": 0.28, "rev-vdW-DF2": 0.3, "ωB97M-V": 0.4}}, {"quantity": "energy for the atom to leave with its ligands", "definition": "[the surface with 2 NMe₃ on its Sn atom] → [the surface without its Sn atom and 4 F] + SnF₄(NMe₃)₂", "eV": {"r²SCAN+rVV10": 2.98, "HSE06-D3(BJ)": 2.7, "rev-vdW-DF2": 2.29, "ωB97M-V": 2.87}}, {"quantity": "energy for the atom to leave as its plain halide", "definition": "[the starting surface] → [the surface without its Sn atom and 4 F] + SnF₄", "eV": {"r²SCAN+rVV10": 4.56, "HSE06-D3(BJ)": 4.04, "rev-vdW-DF2": 3.28, "RPBE": 1.47, "ωB97M-V": 4.3}, "agreement": "The 4 methods with dispersion agree on the sign, and span 1.28 eV, or 28% of r²SCAN+rVV10's value. RPBE, without dispersion, has the same sign as r²SCAN+rVV10."}, {"quantity": "energy of the whole removal from this site", "definition": "[the starting surface] + 2 NMe₃ → [the surface without its Sn atom and 4 F] + SnF₄(NMe₃)₂", "eV": {"r²SCAN+rVV10": 1.49, "HSE06-D3(BJ)": 1.37, "rev-vdW-DF2": 0.64, "RPBE": -0.03, "ωB97M-V": 1.37}, "agreement": "The 4 methods with dispersion agree on the sign, and span 0.85 eV, or 57% of r²SCAN+rVV10's value."}, {"quantity": "energy of the whole removal from the bulk crystal", "definition": "[one Sn atom's share of the bulk crystal] + 2 NMe₃ → SnF₄(NMe₃)₂", "eV": {"r²SCAN+rVV10": -0.94, "HSE06-D3(BJ)": -0.93, "rev-vdW-DF2": -1.17, "RPBE": -1.21, "ωB97M-V": -0.97}, "agreement": "The 4 methods with dispersion agree on the sign, and span 0.24 eV, or 26% of r²SCAN+rVV10's value. RPBE, without dispersion, has the same sign as r²SCAN+rVV10."}], "notes": ["In the search for the surface with 2 NMe₃ on its Sn atom, the learned potential met a form 1.07 eV below the given one, in which a ligand was no longer bonded to the reacting atom, and which DFT didn't calculate. That form was passed over, so the state may be metastable.", "With 2 NMe₃, the Sn atom has moved 3.6 Å from its site, and is already partly removed.", "In r²SCAN+rVV10 the last NMe₃'s uptake costs energy. Only forms that hold it on this Sn atom were counted, so that state may be a forced one, whose energy includes the cost of opening the site, or a lower form was missed. The bonds that tie the atom to the surface fall from 5 to 2."], "states": {"about": "All of these are r²SCAN+rVV10's, unless a key names another method. An atom's number is its place in the cell, and a bonded neighbour is any atom within about 1.3 times the sum of the covalent radii. A slab's gap and edges are those of the whole thin slab at its k-points, surface states and underside included, so they aren't the material's own. Where a molecule has no bound empty level, its LUMO is a state of its box. The dipole is the whole cell's, and is positive where its positive end is on top. Numbers differ from state to state. Positions are those of the reacting atom, its ligands and their bonded neighbours, or of the atoms around a vacancy, with the vacuum along +z.", "each": [{"state": "the starting surface", "formula": "Sn₃₀F₁₂₀", "bonded_neighbours_Å": {"Sn13": "F79 1.87, F80 1.89, F78 2.03, F83 2.03, F117 2.03, F92 2.03"}, "bonds_that_tie_it_to_the_surface_Å": {"Sn13": [2.03, 2.03, 2.03, 2.03]}, "bader_charges_e": {"Sn13": 2.87}, "gap_eV": {"r²SCAN+rVV10": 4.47, "HSE06-D3(BJ)": 5.94}, "band_edges_from_the_vacuum_eV": {"r²SCAN+rVV10": {"highest_filled": -11.32, "lowest_empty": -6.85}, "HSE06-D3(BJ)": {"highest_filled": -12.55, "lowest_empty": -6.61}}, "dipole_e_Å": 0.0, "positions_Å": "Sn13 6.42 0.00 15.54; F78 7.06 1.93 15.56; F79 6.42 0.00 17.41; F80 6.42 0.00 13.65; F83 8.35 -0.64 15.56; F92 5.78 -1.93 15.56; F117 4.49 0.64 15.56"}, {"state": "the surface with 1 NMe₃ on its Sn atom", "formula": "Sn₃₀C₃H₉NF₁₂₀", "other_starts_relaxed_by_dft_lie_higher_by_eV": [0.0, 0.04], "bonded_neighbours_Å": {"Sn13": "F80 1.89, F79 2.09, F78 2.10, F117 2.11, F83 2.12, F92 2.17, N151 2.19"}, "bonds_that_tie_it_to_the_surface_Å": {"Sn13": [2.09, 2.1, 2.11, 2.12, 2.17]}, "ligands'_bonds_to_metal_atoms_Å": ["NMe₃: N151–Sn13 2.19"], "rise_from_its_starting_place_Å": 0.25, "bader_charges_e": {"Sn13": 2.72, "N151": -1.11, "sum over the ligands": 0.37}, "gap_eV": {"r²SCAN+rVV10": 4.33, "HSE06-D3(BJ)": 5.31}, "dipole_e_Å": 1.28}, {"state": "the surface with 2 NMe₃ on its Sn atom", "formula": "Sn₃₀C₆H₁₈N₂F₁₂₀", "other_starts_relaxed_by_dft_lie_higher_by_eV": [0.14, 0.18, 0.18, 0.18, 0.24, 0.24], "bonded_neighbours_Å": {"Sn13": "F80 1.91, F79 1.91, F46 2.12, F83 2.12, N151 2.20, N164 2.25"}, "bonds_that_tie_it_to_the_surface_Å": {"Sn13": [2.12, 2.12]}, "ligands'_bonds_to_metal_atoms_Å": ["NMe₃: N151–Sn13 2.20", "NMe₃: N164–Sn13 2.25"], "rise_from_its_starting_place_Å": 2.65, "bader_charges_e": {"Sn13": 2.58, "N151": -1.13, "N164": -1.1, "sum over the ligands": 0.56}, "gap_eV": {"r²SCAN+rVV10": 3.88, "HSE06-D3(BJ)": 5.04}, "band_edges_from_the_vacuum_eV": {"r²SCAN+rVV10": {"highest_filled": -7.67, "lowest_empty": -3.79}, "HSE06-D3(BJ)": {"highest_filled": -8.56, "lowest_empty": -3.52}}, "dipole_e_Å": 2.83, "positions_Å": "Sn13 8.56 -1.06 18.19; F46 10.46 -1.48 17.35; F79 9.28 0.70 18.44; F80 7.90 -2.82 17.85; F83 8.51 -0.76 16.09; N151 6.61 -0.28 18.86; C152 6.72 0.63 20.02; C153 5.62 -1.36 19.12; C154 6.15 0.53 17.69; H155 5.74 1.08 20.19; H156 7.01 0.07 20.92; H157 7.45 1.40 19.81; H158 4.65 -0.88 19.29; H159 5.55 -2.02 18.26; H160 5.91 -1.93 19.99; H161 5.16 0.92 17.92; H162 6.09 -0.09 16.80; H163 6.85 1.35 17.54; N164 9.60 -1.93 19.99; C165 8.58 -2.48 20.92; C166 10.49 -3.06 19.59; C167 10.40 -0.88 20.67; H168 9.08 -2.90 21.79; H169 8.01 -3.26 20.40; H170 7.91 -1.69 21.25; H171 10.82 -3.56 20.50; H172 11.35 -2.69 19.05; H173 9.93 -3.77 18.97; H174 10.91 -1.32 21.53; H175 11.13 -0.48 19.97; H176 9.75 -0.07 20.99"}, {"state": "NMe₃", "formula": "C₃H₉N", "bader_charges_e": {"N1": -1.03}}, {"state": "the surface without its Sn atom and 4 F", "formula": "Sn₂₉F₁₁₆", "other_starts_relaxed_by_dft_lie_higher_by_eV": [0.0, 0.07, 0.16], "bonded_neighbours_Å": {"F82": "Sn4 1.90", "F78": "Sn21 1.90", "F77": "Sn10 1.86", "F79": "Sn20 1.90", "Sn21": "F113 1.88, F78 1.90, F114 1.92, F123 2.08, F112 2.10, F143 2.13", "Sn15": "F92 1.86, F93 1.88, F102 2.00, F124 2.01, F91 2.04", "Sn10": "F77 1.86, F70 1.88, F67 2.00, F68 2.01, F69 2.04", "Sn20": "F105 1.89, F79 1.90, F111 2.02, F75 2.03, F99 2.04, F110 2.04"}, "gap_eV": {"r²SCAN+rVV10": 3.42, "HSE06-D3(BJ)": 4.88}, "dipole_e_Å": 0.05, "positions_Å": "Sn10 7.72 16.62 15.20; Sn15 5.11 9.08 15.18; Sn20 5.14 15.41 11.73; Sn21 2.71 14.12 15.61; F77 7.22 15.30 16.40; F78 4.50 13.52 15.63; F79 5.30 15.49 13.62; F82 8.34 12.18 15.63"}, {"state": "SnF₄(NMe₃)₂", "formula": "SnC₆H₁₈N₂F₄", "bonded_neighbours_Å": {"Sn1": "F2 1.95, F5 1.95, F4 1.96, F3 1.96, N19 2.26, N6 2.26"}, "bader_charges_e": {"Sn1": 2.65, "F2": -0.75, "F3": -0.76, "F4": -0.76, "F5": -0.76, "N6": -1.1, "N19": -1.1}, "homo_lumo_gap_eV": {"r²SCAN+rVV10": 6.35, "HSE06-D3(BJ)": 7.3}, "positions_Å": "Sn1 8.61 9.94 8.50; F2 10.49 10.08 9.02; F3 6.73 9.79 7.96; F4 8.12 9.98 10.39; F5 9.17 9.92 6.63; N6 8.35 12.18 8.45; C7 7.12 12.53 9.20; C8 9.52 12.83 9.07; C9 8.20 12.62 7.04; H10 7.23 12.19 10.23; H11 6.27 12.03 8.75; H12 6.98 13.62 9.18; H13 9.37 13.92 9.06; H14 10.41 12.57 8.51; H15 9.62 12.48 10.09; H16 8.03 13.71 7.02; H17 7.35 12.10 6.60; H18 9.10 12.37 6.49; N19 8.65 7.69 8.55; C20 7.65 7.22 9.53; C21 9.99 7.21 8.95; C22 8.31 7.17 7.21; H23 7.90 7.59 10.52; H24 7.63 6.12 9.53; H25 6.67 7.61 9.25; H26 10.00 6.12 8.97; H27 10.73 7.58 8.23; H28 10.24 7.61 9.93; H29 7.33 7.56 6.93; H30 9.05 7.51 6.49; H31 8.28 6.08 7.24"}, {"state": "SnF₄", "formula": "SnF₄", "bonded_neighbours_Å": {"Sn1": "F5 1.88, F4 1.88, F2 1.88, F3 1.88"}, "bader_charges_e": {"Sn1": 2.72, "F5": -0.68}}]}, "run_times": ["r²SCAN+rVV10 relaxation in our DFT code, with the learned potential PET-MAD choosing the steps, 21 runs (145 to 176 atoms): 55 to 790 s each on 16 vCPUs (AMD EPYC, Intel Xeon, Intel Xeon 6975P-C).", "r²SCAN+rVV10 single point in our DFT code, with a search for lower electronic states, 21 runs (145 to 176 atoms): 74 to 391 s each on 16 vCPUs (AMD EPYC, AMD EPYC 9755, Intel Xeon, Intel Xeon 6975P-C).", "search for low forms with the learned potential PET-MAD and D3(BJ), 7 runs (145 to 176 atoms): 1,946 to 8,498 s each on 16 vCPUs (AMD EPYC, Intel Xeon).", "search for low forms with the learned potential PET-MAD and D3(BJ) (150 atoms): 3,029 s on 32 vCPUs (AMD EPYC).", "rev-vdW-DF2 single point in our DFT code, with a search for lower electronic states, 5 runs (145 to 176 atoms): 54 to 217 s each on 16 vCPUs (AMD EPYC, AMD EPYC 9755, Intel Xeon).", "RPBE single point in our DFT code, with a search for lower electronic states, 5 runs (145 to 176 atoms): 41 to 133 s each on 16 vCPUs (AMD EPYC, AMD EPYC 9755, Intel Xeon 6975P-C).", "HSE06-D3(BJ) single point in our DFT code, with a search for lower electronic states, 2 runs (145 to 150 atoms): 19 to 20 s each on one H200.", "ωB97M-V single point in our DFT code, with a search for lower electronic states, 2 runs (145 to 150 atoms): 34 to 40 s each on one H200.", "HSE06-D3(BJ) single point in our DFT code, with a search for lower electronic states, 2 runs (163 to 176 atoms): 24 to 27 s each on one H100.", "ωB97M-V single point in our DFT code, with a search for lower electronic states, 2 runs (163 to 176 atoms): 53 to 63 s each on one H100.", "search for a molecule's low forms with the learned potential OrbMol-v2, 3 runs (5 to 31 atoms): 13 to 135 s each on 8 vCPUs (AMD EPYC).", "r²SCAN+rVV10 relaxation of a molecule in our DFT code, with the learned potential OrbMol-v2 choosing the steps, 3 runs (5 to 31 atoms): 15 to 70 s each on 16 vCPUs (AMD EPYC, Intel Xeon).", "r²SCAN+rVV10 single point of a molecule in our DFT code, with a search for lower electronic states, 2 runs (5 to 13 atoms): 35 to 40 s each on 8 vCPUs (AMD EPYC).", "rev-vdW-DF2 single point of a molecule in our DFT code, with a search for lower electronic states, 2 runs (5 to 13 atoms): 20 to 22 s each on 8 vCPUs (AMD EPYC).", "RPBE single point of a molecule in our DFT code, with a search for lower electronic states, 2 runs (5 to 13 atoms): 10 to 11 s each on 8 vCPUs (AMD EPYC).", "HSE06-D3(BJ) single point of a molecule in our DFT code, with a search for lower electronic states (13 atoms): 30 s on 8 vCPUs (AMD EPYC).", "ωB97M-V single point of a molecule in our DFT code, with a search for lower electronic states (13 atoms): 89 s on 8 vCPUs (AMD EPYC).", "r²SCAN+rVV10 single point of a molecule in our DFT code, with a search for lower electronic states (31 atoms): 47 s on 16 vCPUs (AMD EPYC).", "rev-vdW-DF2 single point of a molecule in our DFT code, with a search for lower electronic states (31 atoms): 78 s on 16 vCPUs (Intel Xeon).", "RPBE single point of a molecule in our DFT code, with a search for lower electronic states (31 atoms): 17 s on 16 vCPUs (AMD EPYC).", "HSE06-D3(BJ) single point of a molecule in our DFT code, with a search for lower electronic states (31 atoms): 15 s on one H100.", "ωB97M-V single point of a molecule in our DFT code, with a search for lower electronic states (31 atoms): 27 s on one H100.", "HSE06-D3(BJ) single point of a molecule in our DFT code, with a search for lower electronic states (5 atoms): 10 s on one H200.", "ωB97M-V single point of a molecule in our DFT code, with a search for lower electronic states (5 atoms): 13 s on one H200.", "HSE06-D3(BJ) single point in our DFT code, with a search for lower electronic states (145 atoms): 587 s on 16 vCPUs (Intel Xeon 6975P-C).", "ωB97M-V single point in our DFT code, with a search for lower electronic states (145 atoms): 1,337 s on 16 vCPUs (AMD EPYC).", "r²SCAN+rVV10 single point of the bulk crystal in our DFT code, with a search for lower electronic states (5 atoms): 7 s on 16 vCPUs (AMD EPYC).", "rev-vdW-DF2 single point of the bulk crystal in our DFT code, with a search for lower electronic states (5 atoms): 5 s on 16 vCPUs (AMD EPYC).", "RPBE single point of the bulk crystal in our DFT code, with a search for lower electronic states (5 atoms): 6 s on 16 vCPUs (AMD EPYC).", "HSE06-D3(BJ) single point of the bulk crystal in our DFT code, with a search for lower electronic states (5 atoms): 16 s on one H200.", "ωB97M-V single point of the bulk crystal in our DFT code, with a search for lower electronic states (5 atoms): 18 s on one H100."]}